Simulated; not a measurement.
{"formula": "C10H16N2S4", "space_group": "P-1", "property": "relaxed structure and formation energy", "method": {"name": "r²SCAN+rVV10", "program": "dft", "known_error": "On molecular and organic crystals with hydrogen in our tests, none with a Hubbard U, it put 14 formation energies 0.1 eV per atom below their measured enthalpies, and made volumes 5% too small, on average. Its competing phases and elements may have used any of our builds. Put on one zero, their energies agreed within 0.13 meV per atom in nine of ten, but about one magnetic run in fifty ended in another state."}, "notes": ["The hull is built from a list of measured and predicted phases of these elements, in the same method. Most of those were relaxed by a learned potential and then loosely by DFT, which in a few left the potential's cell as it was.", "The formation energy leaves out zero-point energy, which matters with so much hydrogen.", "The cohesive energy is relative to free atoms, and not to free molecules.", "An organic compound can lie far above the hull and still keep, since its bonds change only over high barriers.", "The groups are judged by their atoms' distances, and leave out bonds to metals.", "A label such as C1 counts that element's sites, in the structure's order.", "The formation energy is relative to graphite, H₂ molecules, N₂ molecules and orthorhombic S₈.", "Our list of phases has no other structure of this formula, so none was compared.", "In a crystal of molecules, the gap in r²SCAN+rVV10 was typically 35 to 45% narrower than by G₀W₀ in our tests."], "structure": {"cell": {"a": 8.007, "b": 9.266, "c": 10.286, "alpha": 113.63, "beta": 97.18, "gamma": 107.27}, "sites": [["C", "2i", 0.007, 0.3271, 0.2531], ["C", "2i", 0.0293, 0.0527, 0.2009], ["C", "2i", 0.1551, 0.6196, 0.7351], ["C", "2i", 0.1933, 0.7658, 0.31], ["C", "2i", 0.2733, 0.9228, 0.8341], ["C", "2i", 0.315, 0.7799, 0.8505], ["C", "2i", 0.3867, 0.6366, 0.167], ["C", "2i", 0.4108, 0.3421, 0.6283], ["C", "2i", 0.4494, 0.7278, 0.4313], ["C", "2i", 0.5045, 0.4569, 0.7935], ["H", "2i", 0.0685, 0.3468, 0.1692], ["H", "2i", 0.1149, 0.3896, 0.3564], ["H", "2i", 0.1365, 0.5084, 0.7531], ["H", "2i", 0.1732, 0.5876, 0.6246], ["H", "2i", 0.268, 0.5517, 0.0712], ["H", "2i", 0.3208, 0.9431, 0.745], ["H", "2i", 0.3277, 0.0425, 0.9366], ["H", "2i", 0.3148, 0.7946, 0.9614], ["H", "2i", 0.2869, 0.2375, 0.6098], ["H", "2i", 0.3733, 0.4107, 0.5724], ["H", "2i", 0.3657, 0.6542, 0.477], ["H", "2i", 0.4466, 0.7805, 0.8336], ["H", "2i", 0.4086, 0.4754, 0.8592], ["H", "2i", 0.4026, 0.4181, 0.1865], ["H", "2i", 0.471, 0.738, 0.1463], ["H", "2i", 0.4895, 0.1394, 0.4836], ["N", "2i", 0.0727, 0.8566, 0.7933], ["N", "2i", 0.3306, 0.713, 0.3012], ["S", "2i", 0.1058, 0.163, 0.8363], ["S", "2i", 0.0695, 0.7206, 0.1271], ["S", "2i", 0.1327, 0.8546, 0.4605], ["S", "2i", 0.2527, 0.1241, 0.2299]], "relaxed_in": "r²SCAN+rVV10", "before_relaxation": {"source": "a measured one from the Crystallography Open Database", "space_group": "P-1", "cell": {"a": 8.27, "b": 9.361, "c": 10.689, "alpha": 113.88, "beta": 98.81, "gamma": 105.94}, "sites": [["C", "2i", 0.0039, 0.3198, 0.2524], ["C", "2i", 0.0381, 0.0522, 0.1991], ["C", "2i", 0.1546, 0.6326, 0.7341], ["C", "2i", 0.2019, 0.7652, 0.3053], ["C", "2i", 0.258, 0.9265, 0.8265], ["C", "2i", 0.3077, 0.7885, 0.8348], ["C", "2i", 0.3894, 0.6352, 0.1725], ["C", "2i", 0.4209, 0.3493, 0.6287], ["C", "2i", 0.4467, 0.7222, 0.4279], ["C", "2i", 0.4879, 0.44, 0.7853], ["H", "2i", 0.057, 0.341, 0.189], ["H", "2i", 0.095, 0.373, 0.343], ["H", "2i", 0.147, 0.557, 0.751], ["H", "2i", 0.182, 0.614, 0.638], ["H", "2i", 0.285, 0.547, 0.094], ["H", "2i", 0.297, 0.951, 0.756], ["H", "2i", 0.304, 0.021, 0.91], ["H", "2i", 0.308, 0.783, 0.929], ["H", "2i", 0.334, 0.276, 0.593], ["H", "2i", 0.369, 0.395, 0.572], ["H", "2i", 0.376, 0.662, 0.466], ["H", "2i", 0.408, 0.783, 0.815], ["H", "2i", 0.414, 0.45, 0.833], ["H", "2i", 0.417, 0.445, 0.19], ["H", "2i", 0.447, 0.72, 0.15], ["H", "2i", 0.499, 0.146, 0.481], ["N", "2i", 0.065, 0.861, 0.7918], ["N", "2i", 0.3325, 0.7102, 0.3003], ["S", "2i", 0.0854, 0.1613, 0.8406], ["S", "2i", 0.089, 0.7268, 0.1289], ["S", "2i", 0.1387, 0.8509, 0.447], ["S", "2i", 0.252, 0.1248, 0.2243]]}}, "values": {"formation_energy_eV_per_atom": -0.074, "energy_above_hull_meV_per_atom": 144, "cohesive_energy_eV_per_atom": 4.34, "band_gap_eV": 3.16, "gap_is_direct": false, "least_direct_gap_eV": 3.18, "density_g_per_cm3": 1.52, "volume_Å3_per_atom": 10.02, "magnetic_order": "none", "covalent_groups_of_non_metals_per_formula_unit": {"C10H16N2S4": 1}, "dimensions_of_bonding": 0, "is_polar": false, "nearest_neighbours_Å": {"C–H": 1.09, "C–N": 1.32, "C–S": 1.65}, "neighbours": {"C1, C5, C7 and C9": "2 H at 1.09 to 1.10 Å (108 to 110° apart), 1 N at 1.47 Å and 1 C at 1.52 to 1.53 Å (N–C–C 103 to 104°)", "C2 and C4": "1 N at 1.32 to 1.33 Å and 2 S at 1.65 to 1.83 Å", "C3, C6, C8 and C10": "2 H at 1.09 Å (108 to 109° apart) and 2 C at 1.52 to 1.53 Å (C–C–C 103 to 104°)", "H1, H2, H3, H4, H5, H6, H7, H8, H9, H10, H11, H12, H13, H14, H15 and H16": "1 C at 1.09 to 1.10 Å", "N1 and N2": "3 C at 1.32 to 1.47 Å", "S1 and S2": "1 C at 1.82 to 1.83 Å and 1 S at 1.99 Å (C–S–S 103 to 105°)", "S3 and S4": "1 C at 1.65 Å"}, "lowest_mixture_of_other_formulas": [{"formula": "(NH4)2S5", "space_group": "P2_1/c", "share_of_atoms": 0.352, "formation_energy_eV_per_atom": -0.3, "structure_is_from": "the Materials Project"}, {"formula": "CH4", "space_group": "I-43m", "share_of_atoms": 0.312, "formation_energy_eV_per_atom": -0.258, "structure_is_from": "the Materials Project"}, {"formula": "C", "share_of_atoms": 0.25}, {"formula": "(NH4)2S", "space_group": "Fm-3m", "share_of_atoms": 0.086, "formation_energy_eV_per_atom": -0.377, "structure_is_from": "OQMD"}], "energy_above_that_mixture_meV_per_atom": 144}, "measured": ["The calculation began from the structure of COD 2004679 (Yamin et al., Acta Crystallographica C, 1996, doi:10.1107/S0108270195013059)."], "notes_on_the_results": {"notes": ["DFT reaches this structure both by itself and after a learned potential has taken the relaxation's first steps. No distortion of lower symmetry was looked for, except any that an order of spins or orbitals brings, so the crystal may be unstable against one.", "Its volume ends 8% smaller than in the measured structure from which it began. The calculation leaves out thermal and zero-point expansion.", "The strongest bonds, judged by their lengths, form separate C₁₀H₁₆N₂S₄ groups, and the shortest contact between those is H–H at 2.37 Å. Between atoms other than H it is C–S at 3.44 Å.", "No moments survive from a start with parallel spins.", "The band gap is indirect, from the zone-boundary point k = (0.5, −0.5, 0) to the zone-boundary point k = (0.5, 0, 0). The least direct gap lies at the zone-boundary point k = (0.5, 0, 0). Here k is in the reciprocal axes of the conventional cell."]}, "run_times": {"relaxation_and_ground_state": ["The learned potential PET-MAD, first guess at the structure, which DFT may not use (64 atoms): 57 s on 4 vCPUs (AMD EPYC).", "r²SCAN+rVV10 single point, 2 runs (64 atoms, 18 k-points, spin-polarised): 24 to 26 s each on 16 vCPUs (Intel Xeon).", "r²SCAN+rVV10 relaxation, 5 runs (64 atoms): from 15 s (3×3×3 k-mesh, 2 steps) to 52 s (3×3×3 k-mesh, 11 steps) on 16 vCPUs (Intel Xeon), summing to 3.0 min.", "r²SCAN+rVV10 single point with band energies, 2 runs (64 atoms, 3×3×3 k-mesh): 29 s (bands at 52 k-points) and 34 s (bands at 70 k-points) on 16 vCPUs (Intel Xeon).", "Together these used 83 vCPU-minutes."]}}